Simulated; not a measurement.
{"formula": "GeIrSe", "space_group": "P2_1", "property": "point defect", "of": {"defect": "Br on Se's site", "site": ["Se", "2a", 0.3368, 0.2591, 0.9382]}, "method": {"name": "HSE06 supercell at one k-point, with the atoms held where r²SCAN left them after a search in PBEsol, and corrected for its size", "program": "VASP 6.6.1, with our DFT code for the band gap and the permittivities, and pydefect 0.10.1 for the correction"}, "notes": ["Charges from +1 to −1 were calculated, in a supercell of 72 atoms whose images lie 11.5 Å apart. There, at one mean-value k-point, away from Γ, VASP relaxed twelve defect structures with PBEsol, and then, with r²SCAN, the best at each charge that the defect held. A relaxation stops, often at its first step in the second functional, once it is predicted to gain under 4 meV more in the first or 8 meV in the second, and that gain is counted. One that runs out of steps may have up to 50 meV left. The size correction (after Kumagai and Oba) uses a static permittivity of 24 to 25 by axis. Of two sites it is on the one that is lowest at a charge of +1, by 0.09 eV in PBEsol. Its other charges were started only there, and on another site its levels may differ.", "Only the nearest neighbours are listed, so longer bonds may be left out.", "The remaining notes are on the crystal's structure and ground state.", "With spin–orbit coupling a gap in r²SCAN is usually too narrow, so it needn't be nearer the real one than the gap without."], "caution": "Some of these results are doubtful; see the notes after them.", "values": {"host_band_gap_eV": 1.35, "stable_charges": [1, 0, -1], "transition_levels": [{"charges": "+1/0", "above_valence_band_eV": 0.79, "below_conduction_band_eV": 0.56}, {"charges": "0/-1", "above_valence_band_eV": 0.91, "below_conduction_band_eV": 0.44}]}, "structure": {"cell": {"a": 6.167, "b": 6.13, "c": 6.267, "beta": 113.92}, "sites": [["Ge", "2a", 0.1481, 0, 0.1285], ["Ge", "2a", 0.345, 0.494, 0.4279], ["Ir", "2a", 0.2708, 0.139, 0.5432], ["Ir", "2a", 0.2771, 0.64, 0.0442], ["Se", "2a", 0.1539, 0.7529, 0.6243], ["Se", "2a", 0.3368, 0.2591, 0.9382]], "relaxed_in": "r²SCAN", "starting_structure": "a calculated one from the Alexandria database"}, "ground_state": {"method": "r²SCAN", "program": "our DFT code", "energy_above_hull_meV_per_atom": 43, "magnetic_order": "none"}, "notes_on_the_results": {"notes": ["VASP then ran HSE06 on three of the defect's structures and on the perfect cell, with the atoms held. Those are the states that were stable in r²SCAN or might become so, and the hybrid hasn't tested any other charge. The valence-band top is the perfect cell's highest level, moved by r²SCAN's step from its k-point to the true top, and the gap of 1.4 eV is HSE06's by our DFT code. These values leave out spin–orbit coupling, which narrows the ground state's gap by 0.14 eV.", "As the Fermi level rises through the gap, the defect's charge goes from +1 to 0, then −1. (+1/0) lies 0.79 eV above the valence-band top and 0.56 eV below the conduction-band bottom. (0/−1) lies 0.91 eV above the valence-band top and 0.44 eV below the conduction-band bottom.", "Counting from the valence-band top, the study from r²SCAN's energies, in the same gap, has (+1/0) at 0.76 eV; (0/−1) at 0.90 eV.", "At a charge of +1, it has 3 Ir at 2.49 to 2.54 Å and 1 Ge at 2.67 Å, where Se had 3 Ir at 2.45 to 2.49 Å and 1 Ge at 2.53 Å. At a charge of 0, with one unpaired electron and 63% of the atoms' spin on two Ir, it has 3 Ir at 2.56 to 2.59 Å and 1 Ge at 2.65 Å, where Se had 3 Ir at 2.45 to 2.49 Å and 1 Ge at 2.53 Å. At a charge of −1, it has 3 Ir at 2.58 to 2.72 Å and 1 Ge at 2.62 Å, where Se had 3 Ir at 2.45 to 2.49 Å and 1 Ge at 2.53 Å.", "The charge 0 is stable by only 0.06 eV, which is within this method's error, so it may not be stable at all.", "The remaining notes are on the crystal's structure and ground state.", "The crystal lies 43 meV per atom above another structure of this formula, one built by analogy with a form of IrGeAs, in space group P2_1/c.", "At its size, the gap in r²SCAN is typically 20 to 40% too narrow, by our tests, and can be under half the real one."], "on_the_method": {"known_error": "Twenty donors' levels were 0.13 eV from measured ones on average, but the eight deeper than 0.1 eV were 0.3 off and the worst 1.2."}}, "run_times": {"this_property": ["Our DFT code, r²SCAN single point (12 atoms, 48 k-points): 11 s on 4 vCPUs (AMD EPYC).", "Our DFT code, HSE06 single point with band energies (12 atoms, 72 k-points, bands at 7 k-points): 3.8 min on 16 vCPUs (AMD EPYC).", "Our DFT code, r²SCAN single point with band energies (12 atoms, 96 k-points, bands at 4 k-points): 20 s on 4 vCPUs (AMD EPYC).", "Our DFT code, r²SCAN DFPT Γ-point phonons, permittivity and Born charges with their ground state (12 atoms, 5×5×5 k-mesh, further k-points of its own for the field's response): 2.1 min on 16 vCPUs (AMD EPYC).", "pydefect, finite-size charge corrections, 13 runs: 2 to 4 s each on 4 vCPUs (AMD EPYC), summing to 38 s.", "Its runs, timed or not, include those on the perfect crystal, and the semilocal search for the defect's structures."]}}